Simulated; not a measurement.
{"formula": "ScMgAg", "space_group": "I4mm", "property": "Bader charges", "method": {"name": "r²SCAN, with Bader's analysis of the density", "program": "our DFT code", "known_error": "In our tests on over 100 crystals, our DFT code's and VASP's mean charges of an element differed by 0.01 e in the median, and by about 0.3 e at most, in perchlorates, where our DFT code's match a calculation with all the electrons."}, "notes": ["A Bader charge is not an oxidation state: in a salt it's usually smaller, and in an alloy it also counts how the atoms share the space.", "Our own script averages the atoms' charges, and gives any maximum of the density on a bond between two like atoms of a non-metal or metalloid to those atoms.", "Electrons between the atoms, as in an electride, count as an atom's unless the density has a maximum there."], "values": {"mean_charges_e": {"Sc": 1.24, "Mg": 0.59, "Ag": -1.84}, "mean_basin_volumes_Å3": {"Sc": 15.2, "Mg": 15.2, "Ag": 31.4}}, "structure": {"cell": {"a": 3.281, "c": 11.487}, "sites": [["Sc", "2a", 0, 0, 0], ["Mg", "2a", 0, 0, 0.3012], ["Ag", "2a", 0, 0, 0.6566]], "relaxed_in": "r²SCAN", "starting_structure": "a calculated one from the Alexandria database"}, "ground_state": {"method": "r²SCAN", "program": "our DFT code", "energy_above_hull_meV_per_atom": 37, "magnetic_order": "none"}, "notes_on_the_results": {"notes": ["The remaining notes are on the crystal's structure and ground state.", "Another structure of this formula, one built by analogy with a form of YMgAg, in space group P-62m, lies 30 meV per atom below the crystal."]}, "run_times": {"this_property": ["Our DFT code, r²SCAN single point with Bader charges (3 atoms, 3,200 k-points): 24 s on 4 vCPUs (Intel Xeon)."]}}